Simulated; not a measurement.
{"formula": "EuF3", "space_group": "Pnma", "property": "relaxed structure and ground state", "method": {"name": "PBEsol", "program": "dft", "in_general": "The crystal is relaxed with density functional theory in a plane-wave PAW code, using PBEsol, a GGA functional, with spin. DFT starts from a learned potential's guess (PET-MAD or PET-OMat) where that lies near the starting structure, and from the starting structure too where the guess goes far. A few collinear magnetic orders are tried wherever a moment survives, and the relaxation keeps the starting symmetry unless such an order lowers it. All this is at 0 K, for perfectly ordered crystals, without zero-point energy, spin–orbit coupling, a Hubbard U or long-range dispersion forces.", "caveats": ["PBEsol puts Eu's filled 4f levels too high, which narrows the gap of a compound of divalent Eu or closes it, and its volume can be 10% too small.", "The ground state's runs didn't search the filling of the open d or f shell, so a state of lower energy, perhaps with a gap, may have been missed."]}, "notes": ["PBEsol puts Eu's filled 4f levels too high, which narrows the gap of a compound of divalent Eu or closes it, and its volume can be 10% too small."], "caution": "Some of these results are doubtful; see the notes after them.", "values": {"volume_Å3_per_atom": 12.55, "density_g_per_cm3": 6.91, "formation_energy_eV_per_atom": -3.669, "band_gap_eV": 0.0, "magnetic_order": "ferromagnetic", "net_spin_moment_μB_per_formula_unit": 6.0, "largest_atomic_spin_moment_μB": 5.91}, "structure": {"cell": {"a": 6.589, "b": 6.993, "c": 4.359}, "sites": [["Eu", "4c", 0.1335, 0.25, 0.0614], ["F", "4c", 0.482, 0.25, 0.9251], ["F", "8d", 0.1648, 0.5656, 0.8938]], "relaxed_in": "PBEsol", "starting_structure": "a measured one from the Crystallography Open Database", "before_relaxation": {"space_group": "Pnma", "cell": {"a": 6.616, "b": 7.013, "c": 4.392}, "sites": [["Eu", "4c", 0.135, 0.25, 0.063], ["F", "4c", 0.478, 0.25, 0.924], ["F", "8d", 0.171, 0.565, 0.893]]}}, "measured": ["Measured at an unlisted temperature: a = 6.616 Å, b = 7.013 Å and c = 4.392 Å (Journal of Alloys and Compounds 347, 1, 2002; COD 1532444). The relaxed volume is 1.4% smaller. In the measured cell, the relaxed fractional coordinates put every atom within 0.05 Å of its measured place."], "notes_on_the_results": {"notes": ["Relaxed EuF₃: space group Pnma, 16 atoms in the primitive cell, 12.55 Å³ per atom, 6.91 g/cm³", "Neighbours: Eu has 9 F at 2.33 to 2.45 Å. F1 has 3 Eu (1 at 2.34, 1 at 2.37 and 1 at 2.45 Å). F2 has 3 Eu (1 at 2.33, 1 at 2.35 and 1 at 2.36 Å). The shortest Eu–Eu distance is 3.68 Å.", "Formation energy: −3.669 eV per atom, from bcc Eu (space group Im-3m, antiferromagnetic in PBEsol) and F₂ molecules.", "A moment of about 6 μB marks Eu as trivalent, or nearly so. The real trivalent ion has no moment in its ground state, since its orbital moment, which is left out here, cancels its spin. Functionals also tend to put its one empty majority-spin 4f level too low, which can make a gap far too narrow.", "Magnetism: ferromagnetic, with a net moment of 6.00 μB per formula unit (μ₀M = 1.392 T). The moments within atomic spheres, whose radii are about 0.4 of each atom's shortest bond and so grow with it, are Eu 5.91 μB.", "This is the lowest state found from 13 collinear starts. On the structure relaxed from parallel spins, rougher runs with fewer k-points give the states these energies in meV per Eu, by the share of Eu–Eu pairs that are opposed: parallel, 0; half at 3.68 Å, 1/4 at 3.95 Å, none at 4.36 Å and 1/4 at 4.40 Å, +15.5; all at 3.68 Å, all at 3.95 Å, none at 4.36 Å and none at 4.40 Å, +19.6; none at 3.68 Å, half at 3.95 Å, none at 4.36 Å and half at 4.40 Å, +21. With each relaxed and with the full k-points, the best other state of short period lies 19.3 meV per Eu higher. An order that turns over less often, as with two layers up and two down, or unevenly, as with one spin in four, lies closer to parallel spins, at +15.5 meV per Eu with the full k-points, but isn't counted as the best other state. The list leaves out further states, from +25 up.", "Band gap (PBEsol): none, as the valence and conduction bands overlap, by at least 0.06 eV. The density of states at the Fermi level, averaged over about 0.1 eV, is 2.65 per eV per atom. Its spin polarisation is 100%, in favour of the majority spin. It is a half-metal: the minority spin has a gap of 5.25 eV, with the Fermi level 1.36 eV above the gap's lower edge. But PBEsol puts europium's filled 4f states too high, which often closes a gap, and makes what is said of the two spins unreliable. The electrons here nearly fill whole bands, so the real crystal may well be a semiconductor."], "on_the_method": {"caveats": ["A moment of about 6 μB marks Eu as trivalent, or nearly so. The real trivalent ion has no moment in its ground state, since its orbital moment, which is left out here, cancels its spin. Functionals also tend to put its one empty majority-spin 4f level too low, which can make a gap far too narrow.", "The density of states at the Fermi level, averaged over about 0.1 eV, is 2.65 per eV per atom. Its spin polarisation is 100%, in favour of the majority spin. It is a half-metal: the minority spin has a gap of 5.25 eV, with the Fermi level 1.36 eV above the gap's lower edge. But PBEsol puts europium's filled 4f states too high, which often closes a gap, and makes what is said of the two spins unreliable."]}}, "run_times": {"this_calculation": ["PBEsol single point, 8 runs (16 atoms, spin-polarised): from 8 s to 30 s (both of those: 90 k-points, light settings) on 4 vCPUs (AMD EPYC), summing to 2.0 min.", "PBEsol single point, 12 runs (spin-polarised): from 6 s (32 atoms, 45 k-points, light settings) to 47 s (64 atoms, 108 k-points) on 16 vCPUs, summing to 3.5 min.", "PBEsol relaxation, 3 runs (16 atoms, spin-polarised): from 8 s (180 k-points, 2 steps) to 31 s (432 k-points, 5 steps) on 16 vCPUs, summing to 65 s.", "PBEsol single point with band energies, 2 runs (16 atoms, 432 k-points, spin-polarised): 11 s (bands at 30 k-points) and 19 s (bands at 219 k-points) on 16 vCPUs (AMD EPYC).", "Together these used 89 vCPU-minutes."]}}